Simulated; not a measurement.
{"formula": "FeGa2TeO8", "space_group": "Cmmm", "property": "orbital make-up of the electronic states", "method": {"name": "r²SCAN+U (U = 2.5 eV on Fe), with Löwdin's projections of the states", "program": "our DFT code", "known_error": "In our tests on eleven compounds of Cr to Ni, VASP's U, which acts on other orbitals than our DFT code's, gave the d states 1 to 9 points more of the valence edge, in one made the lowest empty state another band's, and moved the d states' centre up by up to 0.4 eV and the anion's p down by up to 0.6 in the five where those were compared, while another choice of orbitals often changes a share by 10 to 60% of itself."}, "notes": ["Our DFT code projects the states on free atoms' orbitals, made orthogonal by Löwdin's method, and our own script averages over energy, so counts and shares are approximate.", "A shell's centre is the mean energy of the middle 80% of its filled states, over all its element's atoms, and its marks are the means around their 10% and 90% points. Its count includes its share of the bonds, so a formally empty shell has one too.", "What a shell has below the lowest energy that is counted, as in the 2s bands of N, O and F, is left out, so its count can be short.", "Energies are from the Fermi level, and states are counted down to −12 eV, or −17 for Ga 4s and Te 5s. A shell may have gaps between its marks, so its centre is a mean and needn't be a level. Weight in a distant band can pull a mark far out, and the centre too.", "The U lowers the filled states of the shell that it acts on and raises the empty ones, so these figures depend on its size.", "Densities of states are of both spins, and are converged to about 5%, except beside narrow peaks and in dips. Those at the Fermi level are averaged over about 0.1 eV, so beside a steep edge they take in its tail.", "The rest of the states lies in shells that aren't named, such as most elements' outer s, or in no orbital, as between the atoms. Most metals' empty p shells aren't projected on, so their neighbours' counts and shares take in part of that weight.", "These states are calculated without spin–orbit coupling, which would split Te 5p.", "The remaining notes are on the crystal's structure and ground state.", "r²SCAN+U can choose the wrong magnetic order, or give one to a crystal that really has none."], "caution": "The crystal's structure or ground state is in some doubt; see the notes after the results.", "values": {"filled_shells": {"Fe 3d": {"electrons_per_atom": 5.6, "centre_eV": -5.71, "lower_mark_eV": -7.1, "upper_mark_eV": -2.0}, "Ga 4s": {"electrons_per_atom": 0.5, "centre_eV": -6.18, "lower_mark_eV": -8.2, "upper_mark_eV": -3.5}, "Ga 4p": {"electrons_per_atom": 0.7, "centre_eV": -4.12, "lower_mark_eV": -7.0, "upper_mark_eV": -2.0}, "Te 5s": {"electrons_per_atom": 0.7, "centre_eV": -9.89, "lower_mark_eV": -11.3, "upper_mark_eV": -7.8}, "Te 5p": {"electrons_per_atom": 1.2, "centre_eV": -5.77, "lower_mark_eV": -7.3, "upper_mark_eV": -3.5}, "O 2p": {"electrons_per_atom": 5.0, "centre_eV": -2.74, "lower_mark_eV": -6.3, "upper_mark_eV": -0.7}}, "states_at_the_fermi_level_per_eV_per_atom": 0.19, "mean_states_per_eV_per_atom_in_ranges_from_the_fermi_level": {"−1.5 to 0 eV": 0.78, "−0.3 to 0 eV": 0.38, "0 to 0.3 eV": 0.081, "0 to 1.5 eV": 0.056}, "shares_at_the_fermi_level_percent": {"O 2p": 85, "Fe 3d": 11, "Ga 4p": 1, "the rest": 3}, "states_at_the_fermi_level_per_eV_per_atom_of_its_element": {"Fe 3d": 0.25, "Ga 4s": 0.002, "Ga 4p": 0.008, "Te 5s": 0.001, "Te 5p": 0.005, "O 2p": 0.24}}, "structure": {"cell": {"a": 6.261, "b": 6.53, "c": 6.051}, "sites": [["Fe", "2a", 0, 0, 0], ["Ga", "4l", 0, 0.5, 0.2462], ["Te", "2d", 0, 0, 0.5], ["O", "4g", 0.301, 0, 0], ["O", "4h", 0.3046, 0, 0.5], ["O", "8n", 0, 0.1928, 0.2585]], "relaxed_in": "r²SCAN+U (U = 2.5 eV on Fe)", "starting_structure": "a calculated one from the Alexandria database"}, "ground_state": {"method": "r²SCAN+U", "program": "our DFT code", "energy_above_hull_meV_per_atom": 83, "magnetic_order": "antiferromagnetic", "kind_of_order_is_decided_in_this_method": false}, "notes_on_the_results": {"notes": ["Within 1.5 eV of the Fermi level the density of states, per eV and atom and averaged over about 0.1 eV, is highest (1.11) at −1.05 eV. It stays above half of that from −2.83 to −0.38 eV, which reaches beyond those 1.5 eV. Within 1.5 eV of the Fermi level it is lowest (0.000) at the upper end of that range.", "The remaining notes are on the crystal's structure and ground state.", "The magnetic order is undecided, since the lowest states are too close to rank with confidence.", "The electrons with a U may settle in several states, and this is the lowest that a search found in this cell.", "The ground state's Fermi level lies about 1.2 eV below a gap of about 1.0 eV, with 2 holes between them for every 24 atoms.", "The crystal comes out as a metal with its U, which suits insulators: a U favours moments, and an order of charges or orbitals that would open a gap can be missed."]}, "run_times": {"this_property": ["Our DFT code, r²SCAN+U single point with density of states (24 atoms, 192 k-points, 1,350-point k-mesh for the density of states, spin-polarised): 71 s on 16 vCPUs (AMD EPYC)."]}}